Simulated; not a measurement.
{"formula": "Tl2CuHgI6", "space_group": "C2/m", "property": "magnetic ground state among collinear orders", "method": {"name": "r²SCAN+rVV10", "program": "dft", "known_error": "On insulators without a U in our tests, it told rightly whether a magnet has a net moment or is an antiferromagnet in 124 of 135, missed measured ordered moments by 0.4 μB on average, and gave an order to 9 of 22 that really have none. Its competing phases and elements may have used any of our builds. Put on one zero, their energies agreed within 0.13 meV per atom in nine of ten, but about one magnetic run in fifty ended in another state."}, "notes": ["The moments are spins alone, and a site's is that within a sphere whose radius is about 0.4 of its atom's shortest bond.", "A label such as I2 counts that element's sites, in the structure's order.", "The values with spin–orbit coupling rest on a further run, with no atom moved and the spins started along c. All the others leave it out.", "r²SCAN binds monovalent Cu in halides too weakly against divalent Cu and the metal, by 0.3 to 0.5 eV for each Cu atom in our tests against measurement. So it makes the real CuCl, CuBr and CuI unstable, and halides with less Cu too stable.", "Without a U, the gap in r²SCAN+rVV10 of a compound with moments on an open d shell can be several times too narrow."], "caution": "Some of these results are doubtful; see the notes after them.", "structure": {"cell": {"a": 12.594, "b": 7.729, "c": 8.847, "beta": 118.84}, "sites": [["Tl", "4i", 0.2928, 0, 0.8021], ["Cu", "2a", 0, 0, 0], ["Hg", "2d", 0, 0.5, 0.5], ["I", "4i", 0.2607, 0, 0.3701], ["I", "8j", 0.0564, 0.2385, 0.8384]], "relaxed_in": "r²SCAN+rVV10", "starting_structure": "a calculated one from the Alexandria database"}, "values": {"magnetic_order": "antiferromagnetic", "kind_of_order_is_decided_in_this_method": true, "net_moment_μB_per_formula_unit": 0.0, "site_moments_μB": {"Cu": [0.32, -0.32], "I2": [0.07, -0.07]}, "with_spin_orbit": {"sizes_of_spin_moments_μB": {"Cu": 0.31}}, "without_it_on_the_same_k_points": {"sizes_of_spin_moments_μB": {"Cu": 0.32}}, "list_of_orders": [{"order": "the ground state's order (spins opposed in half of the Cu–Cu pairs at 7.39 Å and none at 8.73 Å)", "energy_meV_per_magnetic_atom": -17.9}, {"order": "spins opposed in half of the Cu–Cu pairs at 7.39 Å and all at 8.73 Å", "energy_meV_per_magnetic_atom": -15.1}, {"order": "spins opposed in all of the Cu–Cu pairs at 7.39 Å and all at 8.73 Å", "energy_meV_per_magnetic_atom": -5.9}, {"order": "spins opposed in none of the Cu–Cu pairs at 7.39 Å and all at 8.73 Å", "energy_meV_per_magnetic_atom": -2.8}, {"order": "parallel spins", "energy_meV_per_magnetic_atom": 0}]}, "ground_state": {"method": "r²SCAN+rVV10", "program": "dft", "energy_above_hull_meV_per_atom": 57}, "notes_on_the_results": {"notes": ["By their coarse meshes of k-points, the list's energies can be several meV off.", "Spins are opposed in half of the Cu–Cu pairs at 7.39 Å and in all at 7.73 Å. The spins form alternating (110) layers, 6.3 Å apart. With its spins parallel, the net moment is 1.00 μB per formula unit, which counts the spin outside the spheres too.", "This is the lowest state found from 11 collinear starts. The list's distances and energies, per Cu, are from rougher runs with fewer k-points, on the structure relaxed from parallel spins. With the two compared states relaxed and with the full k-points, this state lies 22 meV per Cu below parallel spins. The list leaves out further states, from −0.9 up. In the list, the state at 0 is a metal.", "The ground state's band edges weren't searched for again with spin–orbit coupling, so its gap with that may be too wide."]}}